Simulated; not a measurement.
{"formula": "MgCu4", "space_group": "I4/m", "property": "Bader charges", "method": {"name": "r²SCAN, with Bader's analysis of the density", "program": "our DFT code", "known_error": "In our tests on over 100 crystals, our DFT code's and VASP's mean charges of an element differed by 0.01 e in the median, and by about 0.3 e at most, in perchlorates, where our DFT code's match a calculation with all the electrons."}, "notes": ["A Bader charge is not an oxidation state: in a salt it's usually smaller, and in an alloy it also counts how the atoms share the space.", "Our own script averages the atoms' charges, and gives any maximum of the density on a bond between two like atoms of a non-metal or metalloid to those atoms.", "Electrons between the atoms, as in an electride, count as an atom's unless the density has a maximum there."], "values": {"mean_charges_e": {"Mg": 1.59, "Cu": -0.4}, "mean_basin_volumes_Å3": {"Mg": 5.2, "Cu": 14.5}}, "structure": {"cell": {"a": 5.821, "c": 3.724}, "sites": [["Mg", "2a", 0, 0, 0], ["Cu", "8h", 0.1938, 0.4072, 0]], "relaxed_in": "r²SCAN", "starting_structure": "a calculated one from the Alexandria database"}, "ground_state": {"method": "r²SCAN", "program": "our DFT code", "energy_above_hull_meV_per_atom": 53, "magnetic_order": "none"}, "run_times": {"this_property": ["Our DFT code, r²SCAN single point with Bader charges (5 atoms, 1,296 k-points): 14 s on 4 vCPUs (AMD EPYC)."]}}